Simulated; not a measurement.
{"subject": "A step of wet etching: the Si–N bond of Si(OH)₃–NHSiF₃, attacked in water by H₃PO₄, with 3 further water molecules", "context": "The cluster is a free molecule that stands for one site of silicon nitride, with no lattice to hold it. The etchant is met in hot phosphoric acid. Clusters and etchants are crossed systematically, so this needn't be a workable etch, and one step's rate isn't a film's etch rate.", "cluster_smiles": "O[Si:1](O)(O)[NH:2][Si](F)(F)F", "etchant_smiles": "[OH:3]P(O)(O)=O", "numbered_atoms": "1 is the centre, 2 leaves it, and 3 or an atom like it attacks. Protons on N, O, S and halogens are free to move, so the names are of the starting forms.", "total_charge": 0, "method": {"search": "A learned potential (OrbMol-v2), with a correction for the solvent that we fitted to DFT, searched at random for the complexes, intermediates and saddles, with protons passing directly or by way of the other molecules. It kept only paths on which the named etchant breaks the named bond, though a water may bind the centre too, and which leave the cluster's other bonds whole. So an attack by another of the molecules, on another bond or on a capping group may be faster. Most of that search ran on a quicker network that we taught to copy the potential, which then refined the lowest. All structures are closed shells, so no path by way of radicals, or of the solid's own electrons and holes, was searched.", "structures_and_vibrations": "B3LYP-D4 in PySCF, in a C-PCM continuum of water with SMD's radii (but at least 2 Å for metals), then converged the lowest candidates, followed each saddle downhill to both its ends by relaxations in short steps, and gave the vibrations, by differences of its forces. Its basis is def2-SVP on H to F, and def2-TZVP on heavier atoms without the main groups' f functions, with diffuse functions on N, chalcogens and halogens. Every structure, vibration and energy here is from DFT or beyond. ", "energies": "Final energies are single points by PySCF, in the def2-TZVPD basis with density fitting, in SMD's continuum of water at 25 °C, with SMD18's radii for Br and I and at least 2 Å for each metal. Elements past Kr have def2's scalar-relativistic core potentials, and there is no other relativity, no spin–orbit coupling and no counterpoise correction. The second continuum is C-PCM, with 1.2 times the van der Waals radii (1.32 Å for H, and at least 2.4 Å for metals) and no surface tensions. The values in a vacuum are on the same structures. There most ions with two or more negative charges don't bind their last electrons, which only the basis holds in. CCSD(T) is a composite estimate of its basis limit in a vacuum, with ωB97M-V's solvation energy added: Hartree–Fock in quadruple zeta, MP2's correlation extrapolated from triple and quadruple zeta (both by PySCF), and Psi4's DLPNO-CCSD(T) less its local MP2 in triple zeta, with its normal cut-offs, but for a tight one on pairs and looser ones on triples. The bases are jun-cc-pV(n+d)Z for H, B to F and Al to Cl, cc-pwCVnZ for the d block, and aug-cc-pwCVnZ less its highest diffuse shell for the heavier p block, with core potentials from Cu on. The d block's outer cores and the heavier p block's d shells are correlated, and other cores are frozen. On 14 small reactions of ours, the local approximation was 0.014 eV (0.6% of their mean size) from canonical CCSD(T) on average, and at most 0.04 eV (3%), and bound every complex a little too weakly.", "charges_and_bond_orders": "Charges, Wiberg's bond orders (both in intrinsic atomic orbitals) and frontier levels are ωB97M-V's in SMD. Atoms are numbered by their lines in that point's own structure, and angles are in degrees.", "free_energies": "A free energy adds to each method's energy the zero-point and thermal terms of a rigid rotor and harmonic oscillator, with Grimme's free-rotor entropy for soft modes, at 1 mol/L. Each state is the lowest arrangement that was found for it, with no symmetry number or entropy of conformers, so values are for one bond. Changes of conformer and of hydrogen bonds, the moves of protons away from an intermediate's centre or within the reactants' and products' complexes, and a metal's uptake of water are all taken to be fast.", "barriers_and_rates": "The barrier is the largest rise in free energy along the path, from the separate reactants, their complex, or any intermediate that is reached before that rise's top. B3LYP-D4, with estimated thermal terms, judges which minima off the path are so reached. But where such a minimum seemed deep enough to raise the barrier, and its way in lay within about 30 kJ/mol of that top, ωB97M-V at 25 °C settles it for all methods. Every method's barrier is along the path that is lowest by ωB97M-V, which needn't be its own lowest. Rates are Eyring's, with no tunnelling or recrossing. The continuum is that of pure water at 25 °C at every temperature, which is a rough stand-in for a hot or concentrated bath, and its own entropy is counted in the energy. Bringing molecules together costs a gas's entropy here, so a barrier from the separate reactants probably grows too fast with temperature, by roughly 15 kJ/mol in 100 K, and these rates give no reliable activation energy."}, "known_errors": "These calculations missed their check against measurements, in every method. On 31 measured rates of molecules in water, ωB97M-V's barriers are 13 kJ/mol (17%) off on average, which is over a hundredfold in rate. It orders 49 of 53 clearly different pairs of molecules' rates rightly, but its differences are about as far off as the measured ones are large. Against 19 etch rates of Si, Ge and their compounds, each taken as one site's barrier, it's 27 kJ/mol (30%) off, and orders only 16 of 21 clear pairs rightly, so it doesn't predict selectivities. Its 22 activation energies are 30 kJ/mol (51%) too low on average. No molecule tested an oxidation, fluoride's attack on Si, or any bond of Si or Ge but Si–O, and nothing tested HfO₂, ZrO₂, a low-k film or any III–V compound but AlN. For Si–N bonds, ωB97M-V's barriers are 38 kJ/mol (40%) too low on average against six etch rates of silicon nitride, and they wrongly make it faster than silica in dilute HF. In our own tests, three new searches in place of the one, with an earlier and less thorough way of following them up, moved 102 barriers by 4 kJ/mol (6%) on average, 13 of them by over 10, and by at most 26. Converging and vibrating the structures again in a triple-zeta basis on every atom moved 21 smaller cases' barriers by 1.2 kJ/mol (1.4%) on average, and by at most 4. The forces leave out the grid's response. Adding it, on a finer grid, moved 34 structures' free energies by 0.3 kJ/mol on average (0.4% of a typical barrier), and by at most 3.", "separate_reactants": {"about": "The zero of every level is the cluster alone at 1 mol/L, and the etchant together with its waters at 1 mol/L, each in the continuum.", "cluster": {"centre": "Si2", "centre's_charge": 1.94, "centre's_neighbours": [{"atoms": "Si2–N5", "group": "NH(Si), which leaves", "length_ang": 1.722, "bond_order": 0.71, "charge": -1.24, "hydrogen_bonds_accepted": 0}, {"atoms": "Si2–O1", "group": "OH", "length_ang": 1.631, "bond_order": 0.76, "charge": -0.91, "hydrogen_bonds_accepted": 0, "angle_from_the_leaving_atom": 108}, {"atoms": "Si2–O3", "group": "OH", "length_ang": 1.636, "bond_order": 0.76, "charge": -0.91, "hydrogen_bonds_accepted": 0, "angle_from_the_leaving_atom": 115}, {"atoms": "Si2–O4", "group": "OH", "length_ang": 1.636, "bond_order": 0.74, "charge": -0.91, "hydrogen_bonds_accepted": 0, "angle_from_the_leaving_atom": 101}], "highest_filled_eV": -10.99, "lowest_empty_eV": 0.519}, "etchant_with_its_waters": {"molecules": "H₃PO₄ + 3 H₂O", "highest_filled_eV": -11.023, "imaginary_modes_counted_as_real_per_cm": ["14i"]}}, "mechanism": "associative: the centre takes a new group, and the bond breaks afterwards", "lowest_path_found": [{"point": "the reactants' complex", "molecules": "Si₂H₄NO₃F₃ + H₃PO₄ + 3 H₂O", "free_energy_at_25_C_kJ_per_mol": {"ωB97M-V": 21.3, "PBE0-D3(BJ)": 11.9, "r²SCAN-D4": 11.6, "LC-ωPBE-D3(BJ)": 21.6, "ωB97M-V in C-PCM": 12.4}, "energy_without_thermal_terms_by_ωB97M-V_kJ_per_mol": -49.8, "centre": "Si2", "centre's_charge": 1.92, "centre's_neighbours": [{"atoms": "Si2–N5", "group": "NH(Si), which leaves", "length_ang": 1.722, "bond_order": 0.71, "charge": -1.25, "hydrogen_bonds_accepted": 0}, {"atoms": "Si2–O1", "group": "OH", "length_ang": 1.643, "bond_order": 0.73, "charge": -0.89, "hydrogen_bonds_accepted": 1, "angle_from_the_leaving_atom": 106}, {"atoms": "Si2–O3", "group": "OH", "length_ang": 1.633, "bond_order": 0.76, "charge": -0.91, "hydrogen_bonds_accepted": 0, "angle_from_the_leaving_atom": 104}, {"atoms": "Si2–O4", "group": "OH", "length_ang": 1.63, "bond_order": 0.78, "charge": -0.93, "hydrogen_bonds_accepted": 0, "angle_from_the_leaving_atom": 114}]}, {"point": "saddle 1", "what": "Between the two ends of its descents, Si2–O14 forms.", "unstable_mode_per_cm": "112i", "that_mode_mostly_changes": ["Si2–O14"], "free_energy_at_25_C_kJ_per_mol": {"ωB97M-V": 41.8, "PBE0-D3(BJ)": 40.7, "r²SCAN-D4": 38.2, "LC-ωPBE-D3(BJ)": 41.5, "ωB97M-V in C-PCM": 39.7}, "energy_without_thermal_terms_by_ωB97M-V_kJ_per_mol": -25.3, "centre": "Si2", "centre's_charge": 1.87, "centre's_neighbours": [{"atoms": "Si2–N5", "group": "NH(Si), which leaves", "length_ang": 1.73, "bond_order": 0.71, "charge": -1.22, "hydrogen_bonds_accepted": 0}, {"atoms": "Si2–O1", "group": "OH", "length_ang": 1.68, "bond_order": 0.65, "charge": -0.85, "hydrogen_bonds_accepted": 2, "angle_from_the_leaving_atom": 114}, {"atoms": "Si2–O3", "group": "OH", "length_ang": 1.682, "bond_order": 0.66, "charge": -0.93, "hydrogen_bonds_accepted": 0, "angle_from_the_leaving_atom": 97}, {"atoms": "Si2–O4", "group": "OH", "length_ang": 1.644, "bond_order": 0.76, "charge": -0.9, "hydrogen_bonds_accepted": 0, "angle_from_the_leaving_atom": 122}, {"atoms": "Si2–O14", "group": "O(P)", "length_ang": 2.224, "bond_order": 0.24, "charge": -1.01, "hydrogen_bonds_accepted": 0, "angle_from_the_leaving_atom": 81}], "other_imaginary_modes_counted_as_real_per_cm": ["57i"]}, {"point": "intermediate 1", "what": "an adduct", "molecules": "Si₂H₇PNO₇F₃ + 3 H₂O", "free_energy_at_25_C_kJ_per_mol": {"ωB97M-V": 34.8, "PBE0-D3(BJ)": 31.1, "r²SCAN-D4": 25.9, "LC-ωPBE-D3(BJ)": 32.6, "ωB97M-V in C-PCM": 29.3}, "energy_without_thermal_terms_by_ωB97M-V_kJ_per_mol": -41.6, "centre": "Si2", "centre's_charge": 1.86, "centre's_neighbours": [{"atoms": "Si2–N5", "group": "NH(Si), which leaves", "length_ang": 1.742, "bond_order": 0.71, "charge": -1.21, "hydrogen_bonds_accepted": 0}, {"atoms": "Si2–O1", "group": "OH", "length_ang": 1.68, "bond_order": 0.69, "charge": -0.86, "hydrogen_bonds_accepted": 1, "angle_from_the_leaving_atom": 119}, {"atoms": "Si2–O3", "group": "OH", "length_ang": 1.696, "bond_order": 0.64, "charge": -0.85, "hydrogen_bonds_accepted": 2, "angle_from_the_leaving_atom": 121}, {"atoms": "Si2–O4", "group": "OH", "length_ang": 1.709, "bond_order": 0.65, "charge": -0.95, "hydrogen_bonds_accepted": 0, "angle_from_the_leaving_atom": 97}, {"atoms": "Si2–O13", "group": "O(P)", "length_ang": 1.938, "bond_order": 0.36, "charge": -0.96, "hydrogen_bonds_accepted": 0, "angle_from_the_leaving_atom": 82}]}, {"point": "saddle 2", "what": "Between the two ends of its descents, H25 moves from O15 to O1.", "unstable_mode_per_cm": "568i", "that_mode_mostly_changes": ["O15–H25", "O1–H25"], "free_energy_at_25_C_kJ_per_mol": {"ωB97M-V": 47.6, "PBE0-D3(BJ)": 46.1, "r²SCAN-D4": 41.1, "LC-ωPBE-D3(BJ)": 43.9, "ωB97M-V in C-PCM": 55.0}, "energy_without_thermal_terms_by_ωB97M-V_kJ_per_mol": -21.4, "centre": "Si2", "centre's_charge": 1.85, "centre's_neighbours": [{"atoms": "Si2–N5", "group": "NH(Si), which leaves", "length_ang": 1.739, "bond_order": 0.71, "charge": -1.21, "hydrogen_bonds_accepted": 0}, {"atoms": "Si2–O1", "group": "OH₂", "length_ang": 1.806, "bond_order": 0.49, "charge": -0.77, "hydrogen_bonds_accepted": 0, "angle_from_the_leaving_atom": 90}, {"atoms": "Si2–O3", "group": "OH", "length_ang": 1.695, "bond_order": 0.65, "charge": -0.86, "hydrogen_bonds_accepted": 2, "angle_from_the_leaving_atom": 117}, {"atoms": "Si2–O4", "group": "OH", "length_ang": 1.658, "bond_order": 0.74, "charge": -0.9, "hydrogen_bonds_accepted": 0, "angle_from_the_leaving_atom": 125}, {"atoms": "Si2–O14", "group": "O(P)", "length_ang": 1.83, "bond_order": 0.46, "charge": -0.98, "hydrogen_bonds_accepted": 0, "angle_from_the_leaving_atom": 86}], "other_changing_bonds": [{"atoms": "O1–H25", "length_ang": 1.201, "bond_order": 0.43}, {"atoms": "O15–H25", "length_ang": 1.216, "bond_order": 0.41}]}, {"point": "intermediate 2", "what": "an adduct", "molecules": "Si₂H₇PNO₇F₃ + 3 H₂O", "free_energy_at_25_C_kJ_per_mol": {"ωB97M-V": 32.2, "PBE0-D3(BJ)": 35.1, "r²SCAN-D4": 31.1, "LC-ωPBE-D3(BJ)": 31.9, "ωB97M-V in C-PCM": 34.9}, "energy_without_thermal_terms_by_ωB97M-V_kJ_per_mol": -44.1, "centre": "Si2", "centre's_charge": 1.85, "centre's_neighbours": [{"atoms": "Si2–N5", "group": "NH(Si), which leaves", "length_ang": 1.737, "bond_order": 0.71, "charge": -1.22, "hydrogen_bonds_accepted": 0}, {"atoms": "Si2–O1", "group": "OH", "length_ang": 1.641, "bond_order": 0.77, "charge": -0.93, "hydrogen_bonds_accepted": 0, "angle_from_the_leaving_atom": 123}, {"atoms": "Si2–O3", "group": "OH", "length_ang": 1.683, "bond_order": 0.67, "charge": -0.86, "hydrogen_bonds_accepted": 2, "angle_from_the_leaving_atom": 119}, {"atoms": "Si2–O4", "group": "OH₂", "length_ang": 1.912, "bond_order": 0.39, "charge": -0.7, "hydrogen_bonds_accepted": 0, "angle_from_the_leaving_atom": 87}, {"atoms": "Si2–O13", "group": "O(P)", "length_ang": 1.78, "bond_order": 0.49, "charge": -0.97, "hydrogen_bonds_accepted": 0, "angle_from_the_leaving_atom": 88}], "imaginary_modes_counted_as_real_per_cm": ["53i"]}, {"point": "saddle 3", "what": "Between the two ends of its descents, H23 moves from O13 to N5.", "unstable_mode_per_cm": "985i", "that_mode_mostly_changes": ["N5–H23", "O13–H23"], "free_energy_at_25_C_kJ_per_mol": {"ωB97M-V": 69.7, "PBE0-D3(BJ)": 61.7, "r²SCAN-D4": 55.3, "LC-ωPBE-D3(BJ)": 65.1, "ωB97M-V in C-PCM": 74.2}, "energy_without_thermal_terms_by_ωB97M-V_kJ_per_mol": -3.3, "centre": "Si2", "centre's_charge": 1.86, "centre's_neighbours": [{"atoms": "Si2–N5", "group": "NH(Si), which leaves", "length_ang": 1.912, "bond_order": 0.48, "charge": -1.1, "hydrogen_bonds_accepted": 1}, {"atoms": "Si2–O1", "group": "OH", "length_ang": 1.638, "bond_order": 0.78, "charge": -0.91, "hydrogen_bonds_accepted": 0, "angle_from_the_leaving_atom": 92}, {"atoms": "Si2–O3", "group": "OH", "length_ang": 1.669, "bond_order": 0.69, "charge": -0.87, "hydrogen_bonds_accepted": 1, "angle_from_the_leaving_atom": 87}, {"atoms": "Si2–O4", "group": "OH₂", "length_ang": 1.884, "bond_order": 0.43, "charge": -0.71, "hydrogen_bonds_accepted": 0, "angle_from_the_leaving_atom": 175}, {"atoms": "Si2–O14", "group": "O(P)", "length_ang": 1.673, "bond_order": 0.65, "charge": -0.99, "hydrogen_bonds_accepted": 0, "angle_from_the_leaving_atom": 93}], "other_changing_bonds": [{"atoms": "N5–H23", "length_ang": 1.284, "bond_order": 0.42}, {"atoms": "O13–H23", "length_ang": 1.226, "bond_order": 0.4}]}, {"point": "intermediate 3", "what": "an adduct", "molecules": "Si₂H₇PNO₇F₃ + 3 H₂O", "free_energy_at_25_C_kJ_per_mol": {"ωB97M-V": 60.4, "PBE0-D3(BJ)": 58.0, "r²SCAN-D4": 51.3, "LC-ωPBE-D3(BJ)": 60.5, "ωB97M-V in C-PCM": 63.5}, "energy_without_thermal_terms_by_ωB97M-V_kJ_per_mol": -25.3, "centre": "Si2", "centre's_charge": 1.88, "centre's_neighbours": [{"atoms": "Si2–N5", "group": "NH₂(Si), which leaves", "length_ang": 2.027, "bond_order": 0.38, "charge": -1.0, "hydrogen_bonds_accepted": 0}, {"atoms": "Si2–O1", "group": "OH", "length_ang": 1.647, "bond_order": 0.74, "charge": -0.89, "hydrogen_bonds_accepted": 0, "angle_from_the_leaving_atom": 86}, {"atoms": "Si2–O3", "group": "OH", "length_ang": 1.634, "bond_order": 0.78, "charge": -0.92, "hydrogen_bonds_accepted": 0, "angle_from_the_leaving_atom": 87}, {"atoms": "Si2–O4", "group": "OH₂", "length_ang": 1.836, "bond_order": 0.47, "charge": -0.71, "hydrogen_bonds_accepted": 0, "angle_from_the_leaving_atom": 177}, {"atoms": "Si2–O14", "group": "O(P)", "length_ang": 1.658, "bond_order": 0.66, "charge": -0.99, "hydrogen_bonds_accepted": 0, "angle_from_the_leaving_atom": 89}]}, {"point": "saddle 4", "what": "Between the two ends of its descents, Si2–N5 breaks, H20 moves from O4 to O15 and H25 moves from O15 to O12.", "unstable_mode_per_cm": "140i", "that_mode_mostly_changes": ["Si2–N5"], "free_energy_at_25_C_kJ_per_mol": {"ωB97M-V": 62.1, "PBE0-D3(BJ)": 59.3, "r²SCAN-D4": 52.4, "LC-ωPBE-D3(BJ)": 62.7, "ωB97M-V in C-PCM": 65.3}, "energy_without_thermal_terms_by_ωB97M-V_kJ_per_mol": -8.2, "centre": "Si2", "centre's_charge": 1.92, "centre's_neighbours": [{"atoms": "Si2–N5", "group": "NH₂(Si), which leaves", "length_ang": 2.431, "bond_order": 0.18, "charge": -1.03, "hydrogen_bonds_accepted": 0}, {"atoms": "Si2–O1", "group": "OH", "length_ang": 1.633, "bond_order": 0.76, "charge": -0.89, "hydrogen_bonds_accepted": 0, "angle_from_the_leaving_atom": 81}, {"atoms": "Si2–O3", "group": "OH", "length_ang": 1.62, "bond_order": 0.8, "charge": -0.92, "hydrogen_bonds_accepted": 0, "angle_from_the_leaving_atom": 79}, {"atoms": "Si2–O4", "group": "OH₂", "length_ang": 1.745, "bond_order": 0.55, "charge": -0.74, "hydrogen_bonds_accepted": 0, "angle_from_the_leaving_atom": 177}, {"atoms": "Si2–O14", "group": "O(P)", "length_ang": 1.636, "bond_order": 0.69, "charge": -0.99, "hydrogen_bonds_accepted": 0, "angle_from_the_leaving_atom": 82}], "other_changing_bonds": [{"atoms": "O4–H20", "length_ang": 1.06, "bond_order": 0.59}, {"atoms": "O15–H20", "length_ang": 1.443, "bond_order": 0.24}]}, {"point": "the products' complex", "molecules": "SiH₅PO₇ + SiH₂NF₃ + 3 H₂O", "free_energy_at_25_C_kJ_per_mol": {"ωB97M-V": -9.4, "PBE0-D3(BJ)": -14.9, "r²SCAN-D4": -20.5, "LC-ωPBE-D3(BJ)": -8.8, "ωB97M-V in C-PCM": -13.7}, "energy_without_thermal_terms_by_ωB97M-V_kJ_per_mol": -80.8, "centre": "Si2", "centre's_charge": 1.96, "centre's_neighbours": [{"atoms": "Si2–N5", "group": "NH₂(Si), which leaves", "length_ang": 4.253, "bond_order": 0, "charge": -1.05, "hydrogen_bonds_accepted": 1}, {"atoms": "Si2–O1", "group": "OH", "length_ang": 1.624, "bond_order": 0.77, "charge": -0.91, "hydrogen_bonds_accepted": 0}, {"atoms": "Si2–O3", "group": "OH", "length_ang": 1.613, "bond_order": 0.8, "charge": -0.92, "hydrogen_bonds_accepted": 0}, {"atoms": "Si2–O4", "group": "OH", "length_ang": 1.638, "bond_order": 0.73, "charge": -0.88, "hydrogen_bonds_accepted": 1}, {"atoms": "Si2–O14", "group": "O(P)", "length_ang": 1.651, "bond_order": 0.66, "charge": -0.98, "hydrogen_bonds_accepted": 0}]}], "barrier": {"at_25_C_kJ_per_mol": {"ωB97M-V": 69.7, "PBE0-D3(BJ)": 61.7, "r²SCAN-D4": 55.3, "LC-ωPBE-D3(BJ)": 65.1, "ωB97M-V in C-PCM": 74.2}, "range_over_the_methods_kJ_per_mol": 18.9, "that_range_as_percent_of_ωB97M-V's_barrier": 27, "by_ωB97M-V_it_runs": "from the separate reactants to saddle 3", "its_parts_by_ωB97M-V_kJ_per_mol": {"energy_in_a_vacuum": -35.2, "the_continuum": 31.9, "zero_point_energy": 9.5, "thermal_enthalpy": -5.1, "minus_T_times_entropy": 68.6}, "the_same_rise_by_the_structures'_B3LYP-D4_kJ_per_mol": 64.3}, "rates": [{"celsius": 25, "barrier_by_ωB97M-V_kJ_per_mol": 69.7, "log10_of_the_rate_per_second_with_1_mol_per_L_of_etchant": {"ωB97M-V": 0.6, "PBE0-D3(BJ)": 2.0, "r²SCAN-D4": 3.1, "LC-ωPBE-D3(BJ)": 1.4, "ωB97M-V in C-PCM": -0.2}, "log10_of_the_dilute_rate_constant_from_the_separate_reactants_by_ωB97M-V_L_per_mol_s": 0.6}, {"celsius": 80, "barrier_by_ωB97M-V_kJ_per_mol": 82.3, "log10_of_the_rate_per_second_with_1_mol_per_L_of_etchant": {"ωB97M-V": 0.7, "PBE0-D3(BJ)": 1.9, "r²SCAN-D4": 2.8, "LC-ωPBE-D3(BJ)": 1.4, "ωB97M-V in C-PCM": 0.0}}, {"celsius": 160, "barrier_by_ωB97M-V_kJ_per_mol": 100.6, "log10_of_the_rate_per_second_with_1_mol_per_L_of_etchant": {"ωB97M-V": 0.8, "PBE0-D3(BJ)": 1.8, "r²SCAN-D4": 2.6, "LC-ωPBE-D3(BJ)": 1.4, "ωB97M-V in C-PCM": 0.3}}], "another_path": {"mechanism": "associative: the centre takes a new group, and the bond breaks afterwards", "points": ["the reactants' complex", "saddle 1", "intermediate 1", "saddle 2", "intermediate 2", {"point": "saddle 5", "what": "Between the two ends of its descents, H20 moves from O4 to O15 and H23 moves from O13 to N5.", "unstable_mode_per_cm": "897i", "that_mode_mostly_changes": ["N5–H23", "O13–H23"], "free_energy_at_25_C_kJ_per_mol": {"ωB97M-V": 71.0, "PBE0-D3(BJ)": 56.9, "r²SCAN-D4": 49.0, "LC-ωPBE-D3(BJ)": 62.9, "ωB97M-V in C-PCM": 73.7}, "energy_without_thermal_terms_by_ωB97M-V_kJ_per_mol": 4.3, "centre": "Si2", "centre's_charge": 1.86, "centre's_neighbours": [{"atoms": "Si2–N5", "group": "NH(Si), which leaves", "length_ang": 1.941, "bond_order": 0.47, "charge": -1.12, "hydrogen_bonds_accepted": 1}, {"atoms": "Si2–O1", "group": "OH", "length_ang": 1.664, "bond_order": 0.74, "charge": -0.91, "hydrogen_bonds_accepted": 0, "angle_from_the_leaving_atom": 87}, {"atoms": "Si2–O3", "group": "OH", "length_ang": 1.683, "bond_order": 0.67, "charge": -0.87, "hydrogen_bonds_accepted": 1, "angle_from_the_leaving_atom": 85}, {"atoms": "Si2–O4", "group": "OH", "length_ang": 1.772, "bond_order": 0.55, "charge": -0.83, "hydrogen_bonds_accepted": 1, "angle_from_the_leaving_atom": 178}, {"atoms": "Si2–O14", "group": "O(P)", "length_ang": 1.683, "bond_order": 0.62, "charge": -0.98, "hydrogen_bonds_accepted": 0, "angle_from_the_leaving_atom": 91}], "other_changing_bonds": [{"atoms": "O4–H20", "length_ang": 1.375, "bond_order": 0.28}, {"atoms": "N5–H23", "length_ang": 1.332, "bond_order": 0.38}, {"atoms": "O13–H23", "length_ang": 1.178, "bond_order": 0.45}, {"atoms": "O15–H20", "length_ang": 1.085, "bond_order": 0.55}]}, {"point": "intermediate 4", "what": "an adduct", "molecules": "Si₂H₇PNO₇F₃ + 3 H₂O", "free_energy_at_25_C_kJ_per_mol": {"ωB97M-V": 41.7, "PBE0-D3(BJ)": 43.0, "r²SCAN-D4": 37.4, "LC-ωPBE-D3(BJ)": 42.7, "ωB97M-V in C-PCM": 38.0}, "energy_without_thermal_terms_by_ωB97M-V_kJ_per_mol": -37.9, "centre": "Si2", "centre's_charge": 1.86, "centre's_neighbours": [{"atoms": "Si2–N5", "group": "NH₂(Si), which leaves", "length_ang": 2.056, "bond_order": 0.36, "charge": -1.0, "hydrogen_bonds_accepted": 0}, {"atoms": "Si2–O1", "group": "OH", "length_ang": 1.665, "bond_order": 0.7, "charge": -0.87, "hydrogen_bonds_accepted": 1, "angle_from_the_leaving_atom": 91}, {"atoms": "Si2–O3", "group": "OH", "length_ang": 1.659, "bond_order": 0.69, "charge": -0.89, "hydrogen_bonds_accepted": 1, "angle_from_the_leaving_atom": 82}, {"atoms": "Si2–O4", "group": "OH", "length_ang": 1.651, "bond_order": 0.74, "charge": -0.91, "hydrogen_bonds_accepted": 0, "angle_from_the_leaving_atom": 85}, {"atoms": "Si2–O14", "group": "O(P)", "length_ang": 1.759, "bond_order": 0.54, "charge": -0.97, "hydrogen_bonds_accepted": 0, "angle_from_the_leaving_atom": 177}]}, {"point": "saddle 6", "what": "Between the two ends of its descents, H20 moves from O16 to O4.", "unstable_mode_per_cm": "621i", "that_mode_mostly_changes": ["O4–H20", "O16–H20"], "free_energy_at_25_C_kJ_per_mol": {"ωB97M-V": 59.6, "PBE0-D3(BJ)": 53.0, "r²SCAN-D4": 44.2, "LC-ωPBE-D3(BJ)": 54.6, "ωB97M-V in C-PCM": 70.6}, "energy_without_thermal_terms_by_ωB97M-V_kJ_per_mol": -17.5, "note": "By ωB97M-V, with the thermal terms, it lies under a neighbouring minimum, and so is no barrier from that side.", "centre": "Si2", "centre's_charge": 1.88, "centre's_neighbours": [{"atoms": "Si2–N5", "group": "NH₂(Si), which leaves", "length_ang": 2.072, "bond_order": 0.34, "charge": -0.98, "hydrogen_bonds_accepted": 0}, {"atoms": "Si2–O1", "group": "OH", "length_ang": 1.645, "bond_order": 0.76, "charge": -0.9, "hydrogen_bonds_accepted": 0, "angle_from_the_leaving_atom": 84}, {"atoms": "Si2–O3", "group": "OH", "length_ang": 1.657, "bond_order": 0.72, "charge": -0.89, "hydrogen_bonds_accepted": 1, "angle_from_the_leaving_atom": 86}, {"atoms": "Si2–O4", "group": "OH", "length_ang": 1.76, "bond_order": 0.56, "charge": -0.8, "hydrogen_bonds_accepted": 1, "angle_from_the_leaving_atom": 177}, {"atoms": "Si2–O14", "group": "O(P)", "length_ang": 1.674, "bond_order": 0.63, "charge": -0.99, "hydrogen_bonds_accepted": 0, "angle_from_the_leaving_atom": 82}], "other_changing_bonds": [{"atoms": "O4–H20", "length_ang": 1.219, "bond_order": 0.41}, {"atoms": "O16–H20", "length_ang": 1.2, "bond_order": 0.43}]}, "intermediate 3", "saddle 4", "the products' complex"], "barrier_at_25_C_kJ_per_mol": {"ωB97M-V": 71.0, "PBE0-D3(BJ)": 59.3, "r²SCAN-D4": 52.4, "LC-ωPBE-D3(BJ)": 62.9, "ωB97M-V in C-PCM": 73.7}}, "net_reaction": {"about": "That bond's reaction with the neutral reagent, between separate molecules in the continuum with no explicit water, each at 1 mol/L but for water, which is pure. Against eight measured equilibria, ωB97M-V's net reactions are 28 kJ/mol (109%) too favourable for the four in which HF replaces a borate's OH, and 6 (47%) off on average for the rest.", "smiles": "O=P(O)(O)O + O[Si](O)(O)N[Si](F)(F)F >> N[Si](F)(F)F + O=P(O)(O)O[Si](O)(O)O", "free_energy_at_25_C_kJ_per_mol": {"ωB97M-V": -37.2, "PBE0-D3(BJ)": -35.9, "r²SCAN-D4": -38.4, "LC-ωPBE-D3(BJ)": -36.6, "CCSD(T)": -38.3, "ωB97M-V in C-PCM": -41.9}, "energy_without_thermal_terms_by_ωB97M-V_kJ_per_mol": -37.4}, "other_saddles_or_held_points": {"about": "These are the structures' own B3LYP-D4 energies, with no thermal terms, above the reactants' complex. None is on the paths above.", "list": [{"between": ["the products' complex", "a side reaction's product"], "is_a_saddle": true, "energy_kJ_per_mol": 20.5, "changing_bonds_ang": ["O–Si 2.71", "Si–N 2.34"]}, {"between": ["the products' complex", "intermediate 2"], "is_a_saddle": true, "energy_kJ_per_mol": 63.7, "changing_bonds_ang": ["Si–N 1.97", "O–H 1.35", "N–H 1.32", "O–H 1.19", "O–H 1.10", "O–H 1.04", "O–H 1.50"]}]}, "starts_in_the_search": 9060, "series": ["Si(OH)₃ bound to N, in which what changes is the group that leaves", "Si(OH)₃–NHSiF₃ with each etchant"], "structures_ang": {"the separate cluster": ["O -2.214 -0.856 0.028", "Si -0.691 -0.526 0.511", "O -0.773 -0.375 2.138", "O 0.440 -1.610 0.039", "N -0.177 0.887 -0.328", "Si 1.222 1.124 -1.213", "F 1.352 0.213 -2.513", "F 2.561 0.841 -0.400", "F 1.304 2.630 -1.719", "H -2.801 -1.369 0.605", "H 0.039 -0.198 2.639", "H 0.555 -2.449 0.509", "H -0.816 1.686 -0.296"], "the reactants' complex": ["O -0.859 -1.123 -0.982", "Si -1.454 -1.176 0.549", "O -2.443 -2.446 0.825", "O -2.253 0.207 0.876", "N -0.102 -1.470 1.574", "Si 0.154 -2.592 2.773", "F 0.244 -4.105 2.275", "F 1.526 -2.302 3.526", "F -0.984 -2.627 3.888", "O 3.879 0.036 -0.730", "P 2.323 0.303 -0.722", "O 2.253 1.505 -1.715", "O 1.704 -0.974 -1.397", "O 1.735 0.575 0.620", "O -1.689 0.636 -2.730", "O -0.063 2.656 -1.797", "O -0.428 2.224 0.832", "H -1.249 -0.471 -1.646", "H -3.371 -2.426 0.548", "H -1.699 1.029 0.885", "H 0.687 -0.828 1.387", "H 4.173 -0.702 -0.167", "H 1.353 1.983 -1.776", "H 0.708 -1.086 -1.252", "H -2.621 0.886 -2.642", "H -1.177 1.437 -2.465", "H -0.290 2.696 -0.831", "H -0.085 3.568 -2.128", "H 0.416 1.709 0.878", "H -0.389 2.880 1.544"], "saddle 1": ["O -1.121 -0.784 -0.884", "Si -1.400 0.127 0.500", "O -2.841 -0.600 0.973", "O -1.928 1.672 0.307", "N -0.455 -0.352 1.868", "Si -0.995 -1.359 3.083", "F -1.471 -2.811 2.622", "F 0.193 -1.623 4.117", "F -2.200 -0.806 3.968", "O 2.862 0.686 -1.123", "P 1.383 1.122 -1.309", "O 1.541 2.563 -1.881", "O 0.733 0.226 -2.436", "O 0.549 1.038 -0.066", "O 3.165 -1.606 -0.078", "O -0.668 3.890 -2.095", "O 0.789 -2.839 -0.396", "H -1.903 -1.255 -1.214", "H -3.541 -0.022 1.308", "H -1.252 2.306 0.025", "H 0.527 -0.082 1.886", "H 3.003 -0.257 -0.712", "H 0.669 3.086 -1.964", "H -0.043 -0.274 -2.053", "H 3.826 -2.140 -0.547", "H 2.303 -2.095 -0.181", "H -1.411 3.296 -2.294", "H -0.914 4.325 -1.262", "H 0.484 -3.284 0.410", "H 0.116 -2.148 -0.570"], "intermediate 1": ["O -0.065 -1.831 1.822", "Si 0.359 -0.225 1.576", "O -0.913 0.890 1.457", "O 0.650 0.184 3.210", "N 1.946 0.156 0.964", "Si 2.478 0.050 -0.617", "F 2.459 -1.383 -1.323", "F 1.859 1.064 -1.682", "F 4.037 0.434 -0.617", "O -2.416 0.026 -0.493", "P -1.200 -0.657 -1.221", "O -1.563 -2.115 -1.575", "O 0.007 -0.560 -0.300", "O -0.978 0.017 -2.588", "O -0.946 -3.768 0.209", "O -0.834 2.510 -2.640", "O -0.317 3.162 -0.095", "H -0.076 -2.084 2.758", "H -1.175 1.275 2.308", "H 1.396 -0.252 3.644", "H 2.632 0.474 1.648", "H -0.651 2.797 -1.700", "H -1.326 -2.844 -0.856", "H -0.930 1.073 -2.611", "H -0.552 -3.124 0.859", "H -0.213 -4.335 -0.079", "H -2.096 0.477 0.344", "H -1.687 2.906 -2.877", "H -0.517 2.371 0.453", "H 0.634 3.312 0.022"], "saddle 2": ["O 0.498 -2.105 0.072", "Si 0.176 -0.630 -0.918", "O -1.491 -0.693 -0.623", "O 0.748 -1.423 -2.257", "N 1.148 0.314 0.172", "Si 1.276 1.979 0.155", "F 2.146 2.422 1.425", "F -0.081 2.807 0.316", "F 2.043 2.654 -1.071", "O -2.552 1.275 -1.985", "P -1.177 1.598 -2.701", "O -1.210 0.842 -4.108", "O -0.988 3.038 -2.956", "O -0.080 0.932 -1.838", "O 0.003 -1.944 2.429", "O -1.877 -0.037 2.182", "O 2.290 -0.670 2.974", "H 0.307 -2.967 -0.329", "H -1.855 -1.556 -0.373", "H 0.744 -0.913 -3.080", "H 1.626 -0.157 0.943", "H -2.439 0.478 -1.394", "H -1.429 -0.106 -4.071", "H -1.856 -0.030 1.204", "H 0.229 -2.086 1.243", "H 0.830 -1.497 2.767", "H -0.713 -1.248 2.468", "H -1.548 0.836 2.444", "H 3.003 -1.211 3.349", "H 2.225 0.100 3.561"], "intermediate 2": ["O -1.083 -1.057 1.774", "Si -0.048 -0.169 0.862", "O -0.482 1.423 0.528", "O 0.754 0.373 2.511", "N 1.518 -0.743 0.378", "Si 1.878 -1.464 -1.086", "F 1.116 -2.822 -1.431", "F 1.730 -0.558 -2.388", "F 3.423 -1.877 -1.067", "O -2.745 0.712 -0.846", "P -1.878 -0.362 -1.639", "O -2.710 -1.534 -1.996", "O -0.665 -0.684 -0.726", "O -1.310 0.343 -2.924", "O 2.524 2.248 2.427", "O 0.170 2.350 -2.073", "O -2.844 -2.770 0.544", "H -1.707 -1.667 1.306", "H -0.375 2.079 1.233", "H 1.449 1.117 2.504", "H 2.278 -0.715 1.058", "H 1.113 2.220 -2.261", "H 0.162 0.504 3.270", "H -0.708 1.129 -2.704", "H 2.470 2.719 1.579", "H 3.426 1.887 2.453", "H -2.175 1.306 -0.303", "H 0.074 2.170 -1.112", "H -2.480 -3.668 0.527", "H -2.874 -2.490 -0.398"], "saddle 3": ["O 2.369 0.192 -0.556", "Si 0.788 0.137 -0.133", "O 0.115 0.895 1.194", "O 1.072 -1.384 0.941", "N 0.408 1.738 -1.108", "Si 0.430 3.223 -0.275", "F -0.939 3.527 0.463", "F 1.604 3.402 0.779", "F 0.630 4.414 -1.312", "O -1.874 -1.485 -2.881", "P -1.680 -0.577 -1.729", "O -2.693 -0.972 -0.568", "O -1.787 0.940 -1.980", "O -0.236 -0.779 -1.088", "O 3.412 -2.319 0.164", "O -2.718 0.802 1.349", "O -1.118 -2.771 1.163", "H 2.937 -0.577 -0.345", "H 0.269 0.489 2.060", "H 1.870 -1.941 0.727", "H 0.986 1.777 -1.956", "H -2.777 -0.275 0.164", "H -0.757 1.470 -1.580", "H 0.255 -1.976 1.064", "H 4.104 -2.506 0.818", "H 3.502 -3.001 -0.521", "H -3.151 1.632 1.096", "H -1.759 1.004 1.360", "H -1.482 -2.793 2.062", "H -1.781 -2.287 0.629"], "intermediate 3": ["O 2.307 0.356 -0.010", "Si 0.661 0.288 -0.017", "O -0.271 1.175 0.991", "O 0.634 -1.245 0.993", "N 0.752 1.934 -1.197", "Si 2.089 2.031 -2.288", "F 3.388 2.596 -1.594", "F 2.386 0.637 -2.966", "F 1.750 3.028 -3.475", "O -1.097 -1.241 -3.418", "P -1.413 -0.370 -2.108", "O -2.531 -1.072 -1.400", "O -1.560 1.084 -2.453", "O -0.066 -0.541 -1.255", "O -1.806 -2.153 0.929", "O 0.884 -0.997 3.553", "O -1.673 -0.199 2.903", "H 2.792 -0.389 0.374", "H -0.761 0.723 1.722", "H -0.263 -1.722 0.955", "H -0.159 1.904 -1.720", "H -0.454 -0.828 -4.020", "H 0.709 2.759 -0.584", "H 0.857 -1.155 1.984", "H -2.158 -1.826 0.052", "H -1.992 -3.104 0.967", "H -0.031 -0.640 3.620", "H 1.465 -0.278 3.850", "H -2.477 0.185 3.284", "H -1.961 -0.942 2.328"], "saddle 4": ["O 2.162 0.371 0.086", "Si 0.542 0.162 0.080", "O -0.374 1.192 0.931", "O 0.431 -1.307 1.014", "N 0.685 2.148 -1.315", "Si 2.022 2.150 -2.347", "F 3.331 2.634 -1.593", "F 2.293 0.720 -2.976", "F 1.874 3.111 -3.610", "O -0.921 -1.028 -3.569", "P -1.414 -0.383 -2.183", "O -2.455 -1.254 -1.541", "O -1.717 1.052 -2.460", "O -0.079 -0.478 -1.291", "O -1.499 -2.780 0.413", "O 0.608 -1.230 3.536", "O -1.467 0.545 3.335", "H 2.699 -0.376 0.392", "H -0.789 0.908 1.784", "H -0.360 -1.972 0.777", "H -0.236 2.049 -1.778", "H -0.817 -1.994 -3.543", "H 0.645 2.928 -0.654", "H 0.573 -1.293 2.042", "H -1.921 -2.284 -0.348", "H -1.210 -3.631 0.048", "H -0.104 -0.564 3.685", "H 1.424 -0.828 3.875", "H -1.589 1.320 3.907", "H -2.336 0.112 3.304"], "the products' complex": ["O 2.669 -0.270 1.700", "Si 1.054 -0.419 1.617", "O 0.363 1.039 1.627", "O 0.567 -1.408 2.829", "N -0.198 2.030 -1.627", "Si 1.159 2.739 -0.959", "F 2.262 1.648 -0.603", "F 1.814 3.714 -2.037", "F 1.000 3.662 0.328", "O 0.156 -1.964 -2.100", "P -0.521 -1.636 -0.737", "O -1.053 -3.028 -0.280", "O -1.532 -0.545 -0.801", "O 0.652 -1.265 0.258", "O -1.445 -3.235 2.244", "O 0.588 0.060 -3.614", "O -2.260 1.042 1.280", "H 3.103 0.392 1.141", "H -0.633 1.119 1.553", "H -2.306 -2.885 2.522", "H -0.865 2.634 -2.111", "H 0.349 -1.161 -2.712", "H -0.685 1.258 -1.155", "H 0.681 -1.132 3.752", "H -1.261 -3.122 0.723", "H -0.779 -2.601 2.595", "H 1.530 0.165 -3.826", "H 0.366 0.828 -3.035", "H -2.604 1.883 0.939", "H -2.168 0.458 0.489"], "saddle 5": ["O 2.532 0.738 -0.149", "Si 0.976 0.431 0.354", "O 0.228 1.220 1.638", "O 1.424 -0.980 1.329", "N 0.425 1.962 -0.705", "Si 0.161 3.438 0.079", "F -1.264 3.538 0.774", "F 1.249 3.890 1.149", "F 0.171 4.619 -0.997", "O -1.301 -1.611 -2.452", "P -1.340 -0.578 -1.380", "O -2.493 -0.941 -0.365", "O -1.518 0.886 -1.838", "O 0.001 -0.599 -0.553", "O 1.017 -3.310 0.655", "O -2.591 0.749 1.634", "O 0.389 -3.609 -1.778", "H 3.193 0.083 0.122", "H 0.356 0.824 2.514", "H 1.189 -2.276 0.937", "H 1.075 2.079 -1.490", "H -2.592 -0.289 0.403", "H -0.662 1.523 -1.337", "H 2.157 -0.896 1.956", "H 0.271 -3.649 1.181", "H 0.756 -3.396 -0.353", "H -3.094 1.549 1.416", "H -1.656 1.043 1.692", "H 1.169 -3.551 -2.351", "H -0.225 -2.887 -2.085"], "intermediate 4": ["O 1.719 -0.660 0.072", "Si 0.517 0.004 -0.871", "O -0.955 0.278 -0.158", "O 0.690 0.060 -2.512", "N -0.309 -1.851 -1.196", "Si -2.016 -1.710 -1.468", "F -2.480 -2.988 -2.300", "F -2.466 -0.494 -2.373", "F -2.865 -1.773 -0.135", "O 0.808 3.437 1.144", "P 1.741 2.472 0.518", "O 2.958 3.293 -0.084", "O 2.345 1.442 1.555", "O 1.153 1.627 -0.636", "O -1.764 2.715 0.492", "O -0.921 -0.843 2.442", "O -0.133 -3.201 1.273", "H 1.685 -1.586 0.351", "H -1.261 1.213 0.030", "H 1.067 0.884 -2.856", "H 0.173 -2.339 -1.961", "H -0.894 3.108 0.745", "H 3.653 2.756 -0.505", "H 2.293 0.510 1.204", "H -2.071 3.240 -0.264", "H 0.734 -3.474 1.607", "H -1.810 -0.877 2.827", "H -1.034 -0.388 1.580", "H -0.389 -2.414 1.816", "H -0.168 -2.442 -0.336"], "saddle 6": ["O 1.876 -1.437 -0.504", "Si 0.282 -1.033 -0.524", "O -0.910 -2.102 -0.951", "O 0.348 -0.169 -2.056", "N 0.239 -1.966 1.325", "Si 0.624 -0.882 2.628", "F 1.784 0.131 2.282", "F -0.647 -0.125 3.172", "F 1.176 -1.736 3.849", "O -2.512 1.187 0.957", "P -1.238 1.517 0.067", "O -1.574 1.459 -1.402", "O -0.601 2.760 0.607", "O -0.249 0.275 0.376", "O -3.265 -1.335 0.527", "O 2.191 1.380 -2.284", "O 1.980 2.915 -0.209", "H 2.420 -1.163 -1.258", "H -1.159 -2.100 -1.888", "H 1.282 0.600 -2.212", "H 0.855 -2.790 1.308", "H -2.876 0.266 0.792", "H -0.714 -2.337 1.442", "H -0.445 0.446 -2.098", "H -4.084 -1.437 0.018", "H -2.560 -1.708 -0.043", "H 2.120 2.008 -1.480", "H 2.089 1.924 -3.083", "H 1.044 2.887 0.129", "H 2.524 2.566 0.514"]}, "run_times": ["search by a learned potential (OrbMol-v2) plus a model of solvation (30 atoms): 1,112 s on 32 vCPUs (AMD EPYC).", "convergence of saddles, with the descents to their ends, by B3LYP-D4 in C-PCM water, in PySCF, 9 runs (30 atoms): 765 to 2,625 s each on 16 vCPUs (AMD EPYC, Intel Xeon).", "relaxation of the lowest candidates by B3LYP-D4 in C-PCM water, in PySCF, 6 runs (30 atoms): 519 to 1,089 s each on 16 vCPUs (AMD EPYC).", "vibrations by B3LYP-D4 in C-PCM water, in PySCF, 12 runs (30 atoms): 842 to 2,011 s each on 32 vCPUs (AMD EPYC, Intel Xeon).", "def2-TZVPD single points in PySCF, in four functionals in SMD water, and in ωB97M-V also in C-PCM and a vacuum, 14 runs (30 atoms): 992 to 1,395 s each on 8 vCPUs (AMD EPYC, Intel Xeon).", "search by a learned potential (OrbMol-v2) plus a model of solvation, 3 runs (13 to 17 atoms): 114 to 428 s each on 16 vCPUs (AMD EPYC, Intel Xeon).", "relaxation of the lowest candidates by B3LYP-D4 in C-PCM water, in PySCF, 4 runs (7 to 17 atoms): 25 to 276 s each on 4 vCPUs (AMD EPYC).", "vibrations by B3LYP-D4 in C-PCM water, in PySCF, 3 runs (13 to 17 atoms): 171 to 212 s each on 16 vCPUs (AMD EPYC).", "search by a learned potential (OrbMol-v2) plus a model of solvation, 2 runs (7 to 8 atoms): 131 to 161 s each on 4 vCPUs (AMD EPYC).", "vibrations by B3LYP-D4 in C-PCM water, in PySCF, 2 runs (7 to 8 atoms): 51 to 79 s each on 4 vCPUs (AMD EPYC).", "relaxation of the lowest candidates by B3LYP-D4 in C-PCM water, in PySCF (14 atoms): 173 s on 8 vCPUs (Intel Xeon).", "def2-TZVPD single points in PySCF, in four functionals in SMD water, and in ωB97M-V also in C-PCM and a vacuum, 5 runs (7 to 17 atoms): 58 to 250 s each on 4 vCPUs (AMD EPYC)."]}